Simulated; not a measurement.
{"formula": "EuNi2B2C", "space_group": "I4/mmm", "property": "orbital make-up of the electronic states", "method": {"name": "r²SCAN, with Löwdin's projections of the states", "program": "our DFT code", "known_error": "In our tests on 61 crystals, our DFT code and VASP agreed within 0.05 eV on a centre and 1 point on a share nine times in ten, but another choice of orbitals often changes a share by 10 to 60% of itself, and typically moves a centre by 0.1 eV, or by 0.3 for an early metal's d and 0.7 for a metal's p."}, "notes": ["Our DFT code projects the states on free atoms' orbitals, made orthogonal by Löwdin's method, and our own script averages over energy, so counts and shares are approximate.", "A shell's centre is the mean energy of the middle 80% of its filled states, over all its element's atoms, and its marks are the means around their 10% and 90% points. Its count includes its share of the bonds, so a formally empty shell has one too.", "Energies are from the Fermi level, and states are counted down to −12 eV, or −17 for Eu 5d, B 2p and C 2p. A shell may have gaps between its marks, so its centre is a mean and needn't be a level. Weight in a distant band can pull a mark far out, and the centre too.", "Densities of states are of both spins, and are converged to about 5%, except beside narrow peaks and in dips. Those at the Fermi level are averaged over about 0.1 eV, so beside a steep edge they take in its tail.", "The rest of the states lies in shells that aren't named, such as most elements' outer s, or in no orbital, as between the atoms. Most metals' empty p shells aren't projected on, so their neighbours' counts and shares take in part of that weight.", "The d shell of Eu is wide enough to take in part of the neighbours' states, so its weight in the filled states and at the Fermi level can be too high.", "These states are calculated without spin–orbit coupling, which would split Eu 4f.", "The remaining notes are on the crystal's structure and ground state.", "r²SCAN puts Eu's filled 4f levels too high, which narrows the gap of a compound of divalent Eu or closes it, and its volume can be 5% too small. It also binds trivalent Eu too weakly, by about 0.6 eV for each Eu atom beyond its usual error, in our test against measurement.", "r²SCAN can choose the wrong magnetic order in a metal."], "caution": "The crystal's structure or ground state is in some doubt; see the notes after the results.", "structure": {"cell": {"a": 3.652, "c": 10.009}, "sites": [["Eu", "2a", 0, 0, 0], ["Ni", "4d", 0, 0.5, 0.25], ["B", "4e", 0, 0, 0.3518], ["C", "2b", 0, 0, 0.5]], "relaxed_in": "r²SCAN", "starting_structure": "a calculated one from the Materials Project"}, "values": {"filled_shells": {"Eu 5d": {"electrons_per_atom": 1.8, "centre_eV": -4.28, "lower_mark_eV": null, "upper_mark_eV": -0.8}, "Eu 4f": {"electrons_per_atom": 6.7, "centre_eV": -0.47, "lower_mark_eV": -0.8, "upper_mark_eV": -0.2}, "Ni 3d": {"electrons_per_atom": 8.8, "centre_eV": -2.33, "lower_mark_eV": -4.3, "upper_mark_eV": -1.2}, "B 2p": {"electrons_per_atom": 2.5, "centre_eV": -4.56, "lower_mark_eV": -8.2, "upper_mark_eV": -2.1}, "C 2p": {"electrons_per_atom": 3.2, "centre_eV": -4.53, "lower_mark_eV": -9.4, "upper_mark_eV": -1.2}}, "states_at_the_fermi_level_per_eV_per_atom": 0.59, "mean_states_per_eV_per_atom_in_ranges_from_the_fermi_level": {"−1.5 to 0 eV": 1.24, "−0.3 to 0 eV": 0.97, "0 to 0.3 eV": 0.47, "0 to 1.5 eV": 0.39}, "shares_at_the_fermi_level_percent": {"Eu 4f": 39, "Ni 3d": 35, "B 2p": 10, "Eu 5d": 9, "C 2p": 3, "the rest": 4}, "states_at_the_fermi_level_per_eV_per_atom_of_its_element": {"Eu 5d": 0.32, "Eu 4f": 1.37, "Ni 3d": 0.63, "B 2p": 0.17, "C 2p": 0.11}}, "ground_state": {"method": "r²SCAN", "program": "our DFT code", "energy_above_hull_meV_per_atom": 0, "magnetic_order": "antiferromagnetic", "kind_of_order_is_decided_in_this_method": false}, "notes_on_the_results": {"notes": ["Part of Eu 5d lies far down, among the s bands, which pull its lower mark down to −11.5 eV, so that isn't given as a value.", "Within 1.5 eV of the Fermi level the density of states, per eV and atom and averaged over about 0.1 eV, is highest (2.94) at −0.55 eV. It stays above half of that from −0.68 to −0.28 eV. Within 1.5 eV of the Fermi level it is lowest (0.27) at +0.45 eV.", "The remaining notes are on the crystal's structure and ground state.", "The magnetic order is undecided, since the lowest states are too close to rank with confidence."]}, "run_times": {"this_property": ["Our DFT code, r²SCAN single point with density of states (12 atoms, 500 k-points, 3,610-point k-mesh for the density of states, spin-polarised): 2.2 min on 16 vCPUs (Intel Xeon)."]}}